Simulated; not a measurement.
{"formula": "YVO3", "space_group": "Pnma", "property": "vacancy", "of": {"defect": "Y vacancy", "charge": 0}, "method": {"name": "r²SCAN+U (U = 1 eV on V) supercell, relaxed in a fixed cell", "program": "dft"}, "notes": ["Those differ slightly, which adds to the error of any difference between the runs, and can by itself fail a check.", "It is in a ferromagnetic supercell of 80 atoms that repeats every 10.5 Å.", "In the compound the chemical potential of Y is at most its element's, and wherever it is lower, the vacancy costs less by as much.", "Only the neutral defect was calculated, though in a crystal with a gap a charged one may cost less.", "The remaining notes are on the crystal's structure and ground state.", "In our tests on oxides, the gap in r²SCAN with a U missed measured ones by 0.5 eV on average, and was about as often too wide as too narrow.", "r²SCAN+U can choose the wrong magnetic order, or give one to a crystal that really has none."], "values": {"formation_energy_with_its_atom_put_in_its_element_eV": 7.06, "element_as": "hcp Y (space group P6_3/mmc, ferromagnetic in r²SCAN, unlike the real metal; the moments lower that metal by about 40 meV per Y atom)", "change_of_net_moment_muB": -3.0}, "structure": {"cell": {"a": 5.683, "b": 7.534, "c": 5.273}, "sites": [["Y", "4c", 0.0711, 0.25, 0.4808], ["V", "4a", 0, 0, 0], ["O", "4c", 0.4559, 0.25, 0.6141], ["O", "8d", 0.189, 0.5567, 0.695]], "relaxed_in": "r²SCAN+U (U = 1 eV on V)", "starting_structure": "a measured one from the Crystallography Open Database"}, "ground_state": {"method": "r²SCAN+U", "program": "dft", "energy_above_hull_meV_per_atom": 0, "magnetic_order": "ferromagnetic"}, "notes_on_the_results": {"notes": ["Relaxing moves the nearest atoms: 8 O by 0.06 to 0.21 Å outwards.", "The crystal's gap in r²SCAN+U is 0.97 eV, and the vacancy leaves 2.0 empty states in it, about 0.6 eV above the valence band. Further empty levels lie down to about 0.2 eV under the conduction band.", "If Y's charge in the crystal is +3, as was assumed, its vacancy leaves three holes. A U can hold them on single atoms, so relaxations were started with them on chosen atoms, and with none chosen. In the lowest, they go mainly to 2 V at 3.2 Å and 1 V at 3.3 Å from the empty site. The moment within those atoms' spheres is 0.9 μB, against 1.5 in the crystal. Of the three starts, one ended in that state. The start on 1 V at 3.1 Å, 1 V at 3.2 Å and 1 V at 6.2 Å ended with them on 1 V at 3.1 Å and 2 V at 3.2 Å, 0.08 eV higher. The start with none chosen ended with them on 2 V at 3.2 Å and 2 V at 3.3 Å, 0.05 eV higher. No start put a lone hole on a single anion. Other placements may be lower.", "A learned potential (PET-OMat) gave DFT its first guess. It also pushed the atoms around this vacancy to look for other minima, and the lowest that it reached in that way led DFT to the form that counts. Such a search can miss a still lower one. Two further starting structures for DFT had a new bond between two of the vacancy's anions. Those gave no clearly lower form. Also relaxed: the same site from its first guess, 0.05 eV higher (its largest move is O's 0.27 Å); the same site from a starting structure with bonded anions, 0.08 eV higher (its largest move is O's 0.23 Å); the same site from a starting structure with bonded anions, 0.10 eV higher (its largest move is O's 0.26 Å)."]}, "run_times": {"this_property": ["The learned potential PET-OMat, relaxations of a supercell with a vacancy (79 atoms, 1 defect position): 63 s on 16 vCPUs (AMD EPYC).", "r²SCAN+U relaxation in a fixed cell, 12 runs (16 k-points, spin-polarised): from 4.5 min (79 atoms, 8 steps) to 20 min (79 atoms, 27 steps) on 16 vCPUs (AMD EPYC), summing to 2.2 h.", "r²SCAN+U single point (20 atoms, 64 k-points, spin-polarised): 17 s on 4 vCPUs (AMD EPYC).", "r²SCAN+U single point, 5 runs (spin-polarised): from 17 s (20 atoms, 192 k-points) to 5.7 min (79 atoms, 48 k-points) on 16 vCPUs (AMD EPYC), summing to 18 min.", "r²SCAN+U relaxation in a fixed cell, with its SCF unconverged (79 atoms, 16 k-points, spin-polarised): 21 min on 16 vCPUs (AMD EPYC).", "r²SCAN+U relaxation in a fixed cell (79 atoms, 16 k-points, spin-polarised, 15 steps): 2.8 h on 32 vCPUs (AMD EPYC).", "Together these used 136 vCPU-hours.", "Its runs, timed or not, include those on the perfect crystal, but not any shared ones behind its element's energy."]}}